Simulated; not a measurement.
{"formula": "Ti2TeSe6", "space_group": "C2/m", "property": "surface energy and work function", "of": {"face": "(1 0 -1)", "terminations": ["Se, with Se at 1.15 Å, Ti at 1.77 Å, Se at 2.24 Å and Ti at 2.93 Å beneath it as cut", "Se, with Se at 1.45 Å, Te at 1.95 Å and Se at 2.60 Å beneath it as cut"]}, "method": {"name": "r²SCAN+rVV10 on a slab", "program": "dft", "known_error": "In our r²SCAN tests, work functions were 0.2 eV too low on average and up to 0.7 (37 faces of 16 crystals), and five elements' mean surface energies within 21% of measurement; compounds' are untested."}, "notes": ["The surface stress is rough: in our test on one face of a metal, it went from 0.8 to 1.9 N/m with the mesh and the thickness.", "Layers, chains or molecules can stay where the learned potential left them, with forces under the limit, so the outer atoms' moves are unsure.", "The cut isn't flat, but goes round some atoms.", "The cut breaks 1.7 Te–Se (2.75 Å) and 1.7 Ti–Se (2.60 Å) bonds per nm², for the two new faces together.", "The slab's two sides differ, so its energy and stress are their means, and any pair of numbers is in the order of the terminations.", "The slab is bare and stoichiometric. A learned potential (PET-OMat) chose its cut and starting positions, from which r²SCAN+rVV10 relaxed it, with its middle held. A reconstruction may have been missed, and no other thickness was tried.", "The values leave out spin–orbit coupling."], "caution": "Some of these results are doubtful; see the notes after them.", "structure": {"cell": {"a": 16.491, "b": 3.671, "c": 7.564, "beta": 104.19}, "sites": [["Ti", "4i", 0.3268, 0, 0.6551], ["Te", "2a", 0, 0, 0], ["Se", "4i", 0.1716, 0, 0.1033], ["Se", "4i", 0.1694, 0, 0.5819], ["Se", "4i", 0.4891, 0, 0.7245]], "relaxed_in": "r²SCAN+rVV10", "starting_structure": "a calculated one from the Alexandria database", "slab": {"atoms": 27, "thickness_A": 11.1, "surface_cell": {"a": 3.67, "b": 16.37, "gamma": 90.0}}}, "values": {"mean_surface_energy_J_per_m2": 0.31, "work_function_eV": null, "mean_tensile_surface_stress_averaged_over_directions_N_per_m": 0.1, "outer_atoms_move_out_from_slab_middle_A": [{"Se": -0.52}, {"Se": 0.45}]}, "ground_state": {"method": "r²SCAN+rVV10", "program": "dft", "energy_above_hull_meV_per_atom": 30, "magnetic_order": "none"}, "notes_on_the_results": {"notes": ["The crystal has next to no gap, but the slab has one of 0.36 eV, and its Fermi level is taken at the middle of that. So its levels are unreliable, and aren't given as values.", "The remaining notes are on the crystal's structure and ground state.", "In r²SCAN+rVV10, a gap as narrow as this crystal's is often half the real one, or less."]}, "run_times": {"this_property": ["The learned potential PET-OMat, first guess at the structure, which DFT may not use (9 atoms): 14 s on 4 vCPUs (AMD EPYC).", "The learned potential PET-OMat, screening and relaxations of candidate slabs, 3 runs (at most 112 atoms): from 85 s (1 face) to 2.9 min (16 faces) on 16 vCPUs (Intel Xeon), summing to 6.0 min.", "r²SCAN+rVV10 relaxation in a fixed cell, 3 runs (27 atoms, cell with vacuum): from 42 s (40 k-points, 5 steps) to 97 s (30 k-points, 9 steps) on 16 vCPUs (AMD EPYC), summing to 3.4 min.", "r²SCAN+rVV10 single point, 6 runs: from 24 s (9 atoms, 1,020 k-points) to 68 s (27 atoms, 60 k-points, cell with vacuum) on 16 vCPUs (AMD EPYC), summing to 4.4 min.", "r²SCAN+rVV10 single point with band energies, 3 runs (27 atoms, cell with vacuum): from 79 s (60 k-points, bands at 24 k-points) to 4.1 min (90 k-points, bands at 24 k-points) on 16 vCPUs, summing to 6.9 min.", "Together these used 5.5 vCPU-hours.", "These runs were for 3 cuts of its faces together."]}}